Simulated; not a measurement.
{"formula": "LaMnInSe3", "space_group": "Cmcm", "property": "effective masses", "method": {"name": "r²SCAN+rVV10 without spin–orbit coupling or phonons, as the bare bands' conductivity masses, averaged over each edge's carriers at 300 K", "program": "The DFT code and BoltzTraP2 26.3.1"}, "notes": ["A carrier's mass is the harmonic mean over directions.", "The distance to the next band is the least at one k-point, among the states within 0.1 eV of the edge.", "The masses are averaged over magnetic domains.", "Spin–orbit coupling on its heavy atoms can change the masses markedly.", "The moments are held in their order, which a real crystal may have lost at 300 K. Another order, even of nearly the same energy, can halve or double a heavy mass.", "The remaining notes are on the crystal's structure and ground state.", "Without a U, the gap in r²SCAN+rVV10 of a compound with moments on an open d shell can be several times too narrow.", "r²SCAN+rVV10 can choose the wrong magnetic order, or give one to a crystal that really has none."], "caution": "Some of these results are doubtful; see the notes after them.", "values": {"electron_mass_mₑ": 4.3, "electron_masses_by_direction_mₑ": {"along c": 2.3, "along a": 5.4, "along b": 13}, "electron_density_of_states_mass_mₑ": 6.5, "effective_density_of_conduction_states_at_300_K_per_cm3": 4.1e+20, "distance_to_the_next_conduction_band_of_its_spin_eV": 0.0, "hole_mass_mₑ": 0.89, "hole_masses_by_direction_mₑ": {"along a": 0.52, "along c": 1.2, "along b": 1.6}, "hole_density_of_states_mass_mₑ": 1.7, "effective_density_of_valence_states_at_300_K_per_cm3": 5.6e+19, "distance_to_the_next_valence_band_of_its_spin_eV": 0.08}, "structure": {"cell": {"a": 4.315, "b": 13.798, "c": 11.635}, "sites": [["La", "4a", 0, 0, 0], ["Mn", "4c", 0, 0.4606, 0.25], ["In", "4c", 0, 0.7517, 0.25], ["Se", "4c", 0, 0.0638, 0.25], ["Se", "8f", 0, 0.3616, 0.0713]], "relaxed_in": "r²SCAN+rVV10", "starting_structure": "a calculated one from the Open Quantum Materials Database"}, "ground_state": {"method": "r²SCAN+rVV10", "program": "dft", "energy_above_hull_meV_per_atom": 118, "magnetic_order": "antiferromagnetic"}, "notes_on_the_results": {"notes": ["The magnetic cell is twice as large as the crystal's primitive cell. That folds the bands, so the next band can be the same one, brought from another wavevector."], "on_the_method": {"known_error": "We have no test on magnets or on bands as narrow as its electrons', whose masses depend strongly on the functional, and whose real carriers often hop as small polarons."}}, "run_times": {"this_property": ["r²SCAN+rVV10 single point with band energies, 7 runs (24 atoms, 60 k-points, spin-polarised): from 39 s (bands at 2 k-points) to 4.9 min (bands at 260 k-points) on 16 vCPUs (AMD EPYC), summing to 25 min.", "BoltzTraP2, band interpolation and Boltzmann transport (24 atoms, 20 bands, 722 irreducible k-points): 30 s on 4 vCPUs (AMD EPYC).", "Together these used 6.6 vCPU-hours."]}}